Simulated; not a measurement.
{"formula": "Cs2CoPt2Se4", "space_group": "Fmmm", "property": "magnetic ground state among collinear orders", "method": {"name": "r²SCAN+rVV10", "program": "dft", "known_error": "On insulators without a U in our tests, it told rightly whether a magnet has a net moment or is an antiferromagnet in 124 of 135, missed measured ordered moments by 0.4 μB on average, and gave an order to 9 of 22 that really have none. Its competing phases and elements may have used any of our builds. Put on one zero, their energies agreed within 0.13 meV per atom in nine of ten, but about one magnetic run in fifty ended in another state."}, "notes": ["The moments are spins alone, and a site's is that within a sphere whose radius is about 0.4 of its atom's shortest bond.", "The values with spin–orbit coupling rest on a further run, with no atom moved and the spins started along c. All the others leave it out.", "r²SCAN's large moments can open a gap in a chalcogenide or pnictide of Fe, Co or Ni that is really a metal, as FeSe is, though a real gap may also be over twice as wide."], "caution": "Some of these results are doubtful; see the notes after them.", "values": {"magnetic_order": "antiferromagnetic", "kind_of_order_is_decided_in_this_method": true, "net_moment_μB_per_formula_unit": 0.0, "site_moments_μB": {"Co": [1.12, -1.12]}, "with_spin_orbit": {"sizes_of_spin_moments_μB": {"Co": 1.12}}, "without_it_on_the_same_k_points": {"sizes_of_spin_moments_μB": {"Co": 1.12}}, "list_of_orders_from_another_structure_or_filling": [{"order": "the ground state's order (spins opposed in half of the Co–Co pairs at 6.26 Å and half at 7.86 Å)", "energy_meV_per_magnetic_atom": -22}, {"order": "spins opposed in all of the Co–Co pairs at 6.26 Å and none at 7.86 Å", "energy_meV_per_magnetic_atom": -0.5}, {"order": "spins opposed in none of the Co–Co pairs at 6.26 Å and all at 7.86 Å", "energy_meV_per_magnetic_atom": -0.2}, {"order": "spins opposed in all of the Co–Co pairs at 6.26 Å and all at 7.86 Å", "energy_meV_per_magnetic_atom": -0.1}, {"order": "parallel spins", "energy_meV_per_magnetic_atom": 0}]}, "structure": {"cell": {"a": 6.671, "b": 10.647, "c": 14.231}, "sites": [["Cs", "8i", 0, 0, 0.3467], ["Co", "4a", 0, 0, 0], ["Pt", "8e", 0.25, 0.25, 0], ["Se", "16m", 0, 0.1651, 0.111]], "relaxed_in": "r²SCAN+rVV10", "starting_structure": "a calculated one, made by putting other elements into a structure from the Materials Project or the Crystallography Open Database and relaxing it with the learned potential PET-OMat"}, "ground_state": {"method": "r²SCAN+rVV10", "program": "dft", "energy_above_hull_meV_per_atom": 34}, "notes_on_the_results": {"notes": ["By their coarse meshes of k-points, the list's energies can be several meV off.", "Spins are opposed in half of the Co–Co pairs at 6.28 Å and in all at 6.67 Å. The spins form alternating (111) layers, 5.3 Å apart. With its spins parallel, the net moment is 1.00 μB per formula unit, which counts the spin outside the spheres too.", "This is the lowest state found from ten collinear starts. The list's distances and energies, per Co, are from rougher runs with fewer k-points, on the structure to which parallel spins first relaxed. With the two compared states relaxed and with the full k-points, this state lies 1.8 meV per Co below parallel spins. The list leaves out the state without moments, which lies at +651.", "Parallel spins gain 44 meV per Co by a distortion that changes the crystal's symmetry, to which an opposed order led, and the comparison allows for that.", "In its magnetic order, a distortion strains the crystal by up to 2.4% and shifts atoms by up to 0.04 Å, which is averaged out in the structure that is given.", "The list is from before parallel spins gained 44 meV per Co, so its differences hold much of that gain, and aren't couplings of the spins."]}}